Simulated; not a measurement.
{"formula": "MgZn7Se8", "space_group": "F-43m", "property": "a dopant's or impurity's charge states, levels and formation energy", "of": {"defect": "Co on Zn's site", "site": ["Zn", "4b", 0.5, 0.5, 0.5]}, "series": ["Guests on Zn's site in MgZn7Se8 (F-43m)", "Co on Zn's site in different crystals"], "results": {"r²SCAN": {"method": {"name": "r²SCAN supercell at one k-point, searched from several starting structures in PBEsol, corrected for its size, and set against HSE06's band edges, with the energies of the states that are stable or nearly so from a larger supercell of 128 atoms", "program": "VASP 6.6.1 for the supercells and the alignment of the band edges, and our DFT code for the host's permittivities, gap in HSE06 and competing phases, with our own scripts for the search, the relaxations and the size correction", "known_error": "As it's run here, against 45 measured levels of 3d metals on a site (19 in Si or Ge), this method was 0.21 eV off on average, or 17% of the gap (101% at worst), and mostly too high, where guessing mid-gap is 24% off. Any that it didn't find in the gap (8) count as at its edge. That missed our pass mark, since it often mistook the change from one guest to another. As it's run here, 30 levels of 3d metals were 0.19 eV from measured ones on average, or 22% of their mean depth, and mostly too high. Any that it didn't find in the gap (1) count as at its edge. The tests of the method as it's run here weren't blind: the calculation, and our rules for which values count, were refined after results on those cases had been seen, though nothing was fitted to them. With earlier builds and no larger supercell, a blind test passed our mark on 28 levels of Ti to Cu, nearly all in tetrahedral semiconductors, whose depths were 0.18 eV from measured ones on average (21% of the mean depth), though both in gaps of over 3.5 eV were 0.8 eV too high. Formation energies were checked only for 8 interstitial 3d metals in Si, and were 0.43 eV (16%) from measured ones on average, and mostly too low.", "formation_energies": "They are VASP's, all lowered by 0.01 eV, which is our DFT code's difference from it on single points at a charge of 0, each with its own elements. That is because VASP's PAW files here are lighter."}, "values": {"host_band_gap_in_HSE06_eV": 2.5, "stable_charges": [0, -1], "transition_levels": [{"charges": "0/-1", "above_valence_band_eV": 2.3, "below_conduction_band_eV": 0.2}], "formation_energy_with_fermi_level_at_valence_band_top_eV": {"+1": 0.21, "0": 0.07, "-1": 2.36}, "formation_energy_with_fermi_level_in_mid_gap_eV": 0.07, "growth_for_these_energies": {"favours_the_defect": "most", "chemical_potentials_from_elements_at_0_K_eV": {"Co": -0.13, "Zn": -1.18}, "in_equilibrium_with": ["the phases into which the crystal would decompose, in its place", "solid CoSe (structure by analogy)", "solid ZnSe from the Materials Project"]}, "unpaired_electrons": {"0": 3, "-1": 2}}, "bader_charges": {"method": "Bader's partition of r²SCAN's density in our DFT code, on VASP's structures and spins, in units of e. They are usually much smaller than formal charges.", "by_the_cell's_charge": {"0": {"guest": 0.84, "atom_that_it_replaces": 0.84, "nearest_neighbours": [{"element": "Se", "count": 4, "mean_charge": -0.84, "in_the_perfect_crystal": -0.84}]}, "−1": {"guest": 0.55, "atom_that_it_replaces": 0.84, "nearest_neighbours": [{"element": "Se", "count": 4, "mean_charge": -0.85, "in_the_perfect_crystal": -0.84}]}}}, "second_code": {"method": "Our DFT code repeated the stable states in r²SCAN as single points on VASP's structures and spins, with its own PAW files and its own energies of the elements. It then searched each for a lower electronic state, with the spin free and the atoms held. The structures, the band edges, any change in a larger supercell and any hydrogen-like estimate are taken from the first calculation, so those aren't checked.", "levels_above_valence_band": {"(0/−1)": {"VASP_eV": 2.3, "dft_eV": 2.32, "difference_as_percent_of_the_gap": 1.1}}, "formation_energy_from_the_elements_in_mid_gap": {"VASP_eV": 1.12, "dft_eV": 1.12, "difference_as_percent": -0.4}, "search_by_charge": {"0": "It found no state more than 0.05 eV lower.", "−1": "It found no state more than 0.05 eV lower."}}}, "HSE06": {"method": {"name": "HSE06 supercell at one k-point, with the atoms relaxed from where r²SCAN left them after a search in PBEsol, and corrected for its size, with r²SCAN's changes of energy in a larger supercell of 128 atoms", "program": "Our DFT code, after the semilocal runs in VASP 6.6.1, with our own scripts for the search, the relaxations and the size correction", "known_error": "As it's run here, against 45 measured levels of 3d metals on a site (19 in Si or Ge), this method was 0.18 eV off on average, or 16% of the gap (101% at worst), where guessing mid-gap is 24% off. Any that it didn't find in the gap (7) count as at its edge. That missed our pass mark, since it often mistook the change from one guest to another. As it's run here, 30 levels of 3d metals were 0.18 eV from measured ones on average, or 21% of their mean depth. Any that it didn't find in the gap (5) count as at its edge. The tests of the method as it's run here weren't blind: the calculation, and our rules for which values count, were refined after results on those cases had been seen, though nothing was fitted to them."}, "values": {"host_band_gap_eV": 2.5, "stable_charges": [0], "transition_levels": []}}, "DD-RSH-CAM": {"method": {"name": "DD-RSH-CAM supercell at one k-point, with the atoms relaxed from where r²SCAN left them after a search in PBEsol, and corrected for its size, with r²SCAN's changes of energy in a larger supercell of 128 atoms", "program": "Our DFT code, after the semilocal runs in VASP 6.6.1, with our own scripts for the search, the relaxations and the size correction", "known_error": "As it's run here, against 42 measured levels of 3d metals on a site (19 in Si or Ge), this method was 0.23 eV off on average, or 19% of the gap (89% at worst), where guessing mid-gap is 24% off. Any that it didn't find in the gap (7) count as at its edge. That missed our pass mark, since it often mistook the change from one guest to another. It gave no value for 3 more. As it's run here, 27 levels of 3d metals were 0.44 eV from measured ones on average, or 51% of their mean depth. We count that as a miss. Any that it didn't find in the gap (7) count as at its edge. It gave no value for 3 more, which may be the harder ones. The tests of the method as it's run here weren't blind: the calculation, and our rules for which values count, were refined after results on those cases had been seen, though nothing was fitted to them."}, "values": {"host_band_gap_eV": 3.2, "stable_charges": [0], "transition_levels": []}}}, "formation_energy_from_the_elements_in_mid_gap": {"about": "The guest comes from its element at 0 K, and any atom that it replaces returns to its own, so no compound limits their chemical potentials. The Fermi level is in the middle of HSE06's gap, and each method has its own lowest charge there. The elements have r²SCAN's structures and magnetic orders in each method, but for weak moments and moves worth under 0.05 eV, and any change that r²SCAN found in a larger supercell is added in each. Unless it's noted otherwise, the r²SCAN and rev-vdW-DF2 values are VASP's, shifted by our DFT code's difference from it on single points in r²SCAN. The HSE06 value comes from the same code and supercells as its levels, with no dispersion forces. The rev-vdW-DF2 value comes from single points in VASP on r²SCAN's structures and spins, at each charge within 0.5 eV of the lowest in r²SCAN. HSE06's and rev-vdW-DF2's formation energies haven't been checked against measurements. HSE06's value rests on elemental Co, and a hybrid is poorly suited to a magnetic metal.", "r²SCAN": {"program": "VASP, shifted towards our DFT code", "charge": 0, "energy_eV": 1.12}, "HSE06": {"program": "our DFT code", "charge": 0, "energy_eV": 0.2, "by_charge_with_fermi_level_at_valence_band_top_eV": {"0": 0.2}}, "rev-vdW-DF2": {"program": "VASP, shifted towards our DFT code", "charge": 0, "energy_eV": 1.67}, "agreement": {"on_the_sign": "they agree", "spread_eV": 1.47, "spread_as_percent_of_the_mean_size": 147}}, "explaining_quantities": {"about": "These are for the first supercell, and the charges that came out stable, except those whose energy is only an estimate. Each functional relaxes from the last one's structure, and stops once it's predicted to gain under 8 meV more (16 in r²SCAN, after its first step), so distances may be a few hundredths of an Å off its own minimum, or still the last one's. One k-point can split bonds that should be equal, by as much as 6% for a soft centre in a narrow gap, and so a splitting of that size doesn't show a real distortion. A guest's move off its site may be false too. Orbitals are Kohn–Sham ones at the supercell's one k-point, which misses the band edges, and count from that functional's own valence-band top with no correction for the cell's charge, so they aren't transition levels. The nearest atoms needn't all be bonded.", "host_band_edges_on_r²SCAN's_structure_with_the_mean_potentials_aligned": {"r²SCAN": {"valence_band_top_eV": 0.0, "conduction_band_bottom_eV": 1.95}, "HSE06": {"valence_band_top_eV": -0.34, "conduction_band_bottom_eV": 2.16}}, "host_static_permittivity_in_r²SCAN_principal_values": [9.2, 9.2, 9.2], "r²SCAN": {"moments_and_shares": "within VASP's atomic spheres", "nearest_atoms_of_the_replaced_atom_Å": {"Se": [2.47, 2.47, 2.47, 2.47]}, "by_charge": {"0": {"nearest_atoms_Å": {"Se": [2.44, 2.44, 2.44, 2.44]}, "guest_off_its_site_Å": 0.02, "largest_move_of_a_host_atom_Å": 0.04, "the_cell's_moment_μB": 3, "moment_on_the_guest_μB": 2.44, "highest_filled_orbital": {"eV": -0.06, "percent_on_the_guest": 6}, "lowest_empty_orbital": {"eV": 1.8, "percent_on_the_guest": 85}}, "-1": {"nearest_atoms_Å": {"Se": [2.41, 2.44, 2.44, 2.44]}, "guest_off_its_site_Å": 0.11, "largest_move_of_a_host_atom_Å": 0.07, "the_cell's_moment_μB": 2, "moment_on_the_guest_μB": 1.88, "highest_filled_orbital": {"eV": 1.86, "percent_on_the_guest": 86}, "lowest_empty_orbital": {"eV": 2.86, "percent_on_the_guest": 2}}}}, "HSE06": {"moments_and_shares": "Hirshfeld's and Voronoi's, in our DFT code", "nearest_atoms_of_the_replaced_atom_Å": {"Se": [2.47, 2.47, 2.47, 2.47]}, "by_charge": {"0": {"nearest_atoms_Å": {"Se": [2.46, 2.46, 2.46, 2.47]}, "guest_off_its_site_Å": 0.01, "largest_move_of_a_host_atom_Å": 0.01, "the_cell's_moment_μB": 3, "moment_on_the_guest_μB": 2.64, "highest_filled_orbital": {"eV": -0.1, "percent_on_the_guest": 2}, "lowest_empty_orbital": {"eV": 3.06, "percent_on_the_guest": 60}}}}, "DD-RSH-CAM": {"moments_and_shares": "Hirshfeld's and Voronoi's, in our DFT code", "nearest_atoms_of_the_replaced_atom_Å": {"Se": [2.47, 2.47, 2.47, 2.47]}, "by_charge": {"0": {"nearest_atoms_Å": {"Se": [2.48, 2.48, 2.48, 2.49]}, "guest_off_its_site_Å": 0.01, "largest_move_of_a_host_atom_Å": 0.02, "the_cell's_moment_μB": 3, "moment_on_the_guest_μB": 2.83, "highest_filled_orbital": {"eV": -0.12, "percent_on_the_guest": 1}, "lowest_empty_orbital": {"eV": 4.07, "percent_on_the_guest": 2}}}}}, "structure": {"host": {"relaxed_in": "r²SCAN", "relaxed_by": "our DFT code", "cell": {"a": 11.404}, "sites": [["Mg", "4a", 0, 0, 0], ["Zn", "4b", 0.5, 0.5, 0.5], ["Zn", "24g", 0.0001, 0.25, 0.25], ["Se", "16e", 0.128, 0.128, 0.128], ["Se", "16e", 0.6251, 0.6251, 0.6251]], "starting_structure": "an ordered model of a disordered alloy, made by putting other elements into a structure from the Materials Project or the Crystallography Open Database and relaxing it with the learned potential PET-OMat"}, "defect_in_r²SCAN": {"supercell_vectors_Å": [[0.0, 11.404, 0.0], [-11.404, 0.0, 0.0], [0.0, 0.0, 11.404]], "the_16_nearest_atoms_from_the_guest_by_charge_Å": {"0": [["Se", 1.4, 1.4, 1.42], ["Se", 1.4, -1.42, -1.4], ["Se", -1.42, 1.4, -1.4], ["Se", -1.41, -1.41, 1.41], ["Zn", 2.83, 2.83, 0.01], ["Zn", -0.02, 2.83, -2.83], ["Zn", 2.83, -0.02, -2.83], ["Zn", -0.02, 2.83, 2.85], ["Zn", -2.85, 2.83, 0.01], ["Zn", 2.83, -0.02, 2.85], ["Zn", 2.83, -2.85, 0.01], ["Zn", -2.85, -0.02, -2.83], ["Zn", -0.02, -2.85, -2.83], ["Zn", -2.85, -2.85, 0.01], ["Zn", -0.01, -2.85, 2.85], ["Zn", -2.85, -0.01, 2.85]], "-1": [["Se", -1.39, -1.39, 1.4], ["Se", 1.46, -1.31, -1.46], ["Se", -1.31, 1.46, -1.46], ["Se", 1.46, 1.46, 1.31], ["Zn", -2.78, -2.79, -0.03], ["Zn", 0.04, -2.79, 2.79], ["Zn", -2.79, 0.04, 2.79], ["Zn", -2.75, 0.1, -2.88], ["Zn", 0.1, -2.75, -2.88], ["Zn", 2.88, 0.1, 2.75], ["Zn", 0.1, 2.88, 2.75], ["Zn", 2.89, -2.74, -0.1], ["Zn", -2.75, 2.89, -0.1], ["Zn", 2.89, 2.89, -0.04], ["Zn", 0.04, 2.89, -2.89], ["Zn", 2.89, 0.04, -2.89]]}}}, "notes": {"on all the methods": ["Charges from +3 to −3 were calculated, in a supercell of 64 atoms whose images lie 11.4 Å apart. There, at one mean-value k-point, away from Γ, VASP relaxed 75 defect structures with PBEsol, and then, with r²SCAN, the best at each charge that the defect held. A relaxation stops, often at its first step in the second functional, once it is predicted to gain under 4 meV more in the first or 8 meV in the second (16 after its first step), and that gain is counted. One that runs out of steps may have up to 50 meV left. The size correction (after Kumagai and Oba) uses a static permittivity of 9.2. Of the structures in PBEsol, 12 began from random distortions on the reported site, at charges of +1, 0 and −1. Where PBEsol left other forms near the best there, the lowest few were relaxed in r²SCAN too. That stage found no clearly lower state that is counted. Each of two sites of Zn had its own search through the charges. The numbers here are for the site Zn1, on which the defect costs least in r²SCAN, to within 0.05 eV, at a charge of 0.", "The levels on the other site are only for information, and are from r²SCAN's energies in the first supercell, counted from HSE06's valence-band top. On Zn2 it costs 0.01 eV more in mid-gap, and has (0/−1) at 2.27 eV.", "Only the nearest neighbours are listed, so longer bonds may be left out.", "An element's sites are numbered in the order in which the structure lists them.", "Every value leaves out spin–orbit coupling, which in r²SCAN narrows the host's gap by 0.12 eV (6%).", "The host was relaxed with its symmetry kept. On a coarser k-mesh that both codes took, VASP's gap with the supercell's PAW files differs from our DFT code's in HSE06 by −0.019 eV (−0.7%), and in DD-RSH-CAM by −0.023 eV (−0.7%).", "DD-RSH-CAM's share of exact exchange comes from the electronic permittivity in r²SCAN, and wasn't made self-consistent. Fitted to the screening in the random-phase approximation on r²SCAN's bands, its inverse range is 1.22 Å⁻¹.", "The search can still miss a lower structure. In 91 settled defects of a random sample, twelve further random starting structures at each charge that they held lowered the least energy at some Fermi level by over 0.1 eV in 11, in r²SCAN's first supercell. The median of those falls was 0.4 eV (17% of the gap), and the largest 1.9 eV. Counting unstable charges too, 27 of 424 states fell by over 0.1 eV. This record's values include no such further random structures.", "To scale any error here, 0.1 eV is 4% of this crystal's gap in HSE06. The tests and other runs of ours that the methods' notes cite mostly used earlier builds of the programs."], "on r²SCAN": ["Aligned by the mean electrostatic potential, HSE06's valence-band top lies 0.34 eV below r²SCAN's, and its conduction-band bottom 0.20 eV above r²SCAN's, whose gap is 1.95 eV with the supercell's settings. Unless it is said below, a deep level stays put while those edges move, so its depth changes by that edge's shift.", "With r²SCAN, VASP also relaxed the states that are stable or nearly so in a larger supercell, of 128 atoms whose images lie 16.1 Å apart, and corrected them likewise. That changed their energies by −0.10 eV at +1, +0.01 eV at 0 and +0.06 eV at −1. The results include those changes, while the structures and the relaxation that follows a capture are the first cell's. Any other charge takes the change of the nearest one that was repeated. Counting from the valence-band top, the first cell alone gave (0/−1) at 2.24 eV.", "No positive state was found to be stable in the gap (though the crossing (+1/0) lies only 0.15 eV inside the valence band).", "At a charge of 0, with three unpaired electrons and 89% of the atoms' spin on one Co, it has 4 Se at 2.44 Å, where Zn had 4 Se at 2.47 Å. At a charge of −1, with two unpaired electrons and 96% of the atoms' spin on one Co, it has 4 Se at 2.41 to 2.44 Å, where Zn had 4 Se at 2.47 Å.", "These energies put the crystal 8 meV per atom above its competing phases of other formulas, which is within the functional's error, so it is taken as level with them, which narrows the chemical potentials' range or fixes them.", "At a charge of −1 the defect can capture a hole from the valence-band top, which frees 2.30 eV. Of that relaxation, 0.08 eV is the correction for the cell's size, mostly for the ions' polarisation beyond it. The motion and its forces are only those within the cell. By the forces that set off that motion, the phonons' mean energy is 23 meV, and so the Huang–Rhys factor is 8.1. That makes the band 0.15 eV wide at half its height in the cold, and 0.24 eV at 300 K. The two states' parabolas cross 6.1 eV up, which is the classical barrier to capture without light. Any error in HSE06's gap passes into these energies. Stiff modes rule the phonons' mean energy, so the Huang–Rhys factor is a lower bound. This isn't the light of a transition within Co's own d or f shells, which wasn't calculated. In our tests of an earlier version of this method in GaN, emission peaks were 0.15 to 0.9 eV too low, or 4 to 26% of its gap.", "Where Co has a partly filled d or f shell, its levels are less sure, since r²SCAN misplaces such a shell.", "No formation energy is given at a charge of −3, where the spin that lay lowest in PBEsol had some of its charge in a band, so that the one that was kept may be an excited state.", "With the Fermi level less than 0.13 eV below the conduction-band bottom its energy is below zero, so it would form until it had pushed the Fermi level back.", "At a charge of +1, where it isn't stable, the last carriers may be the band's own, which only so small a cell holds near the defect. HSE06 often makes so wide a gap too narrow, by a few tenths of an eV or, in the widest, by over 2 eV, so levels may lie further from one edge or both than is given, and one just inside the true gap may be missed. The edges' error also passes into the formation energies of charged states, and of those with a shallow or localised carrier.", "The chemical potentials rest on energies at 0 K in r²SCAN, by our DFT code, of the elements, the host and any competing phases, each relaxed within its symmetry and searched for lower magnetic states in small cells. Those phases were picked from lists of known and predicted crystals by earlier calculations and learned potentials' estimates, so one may have been missed. Unmeasured cells that seem to be only the host with a little of the guest weren't counted.", "The formation energy depends only on the difference between the two chemical potentials, and other pairs may give the same."], "on HSE06": ["Our DFT code then relaxed the perfect cell and six of the defect's structures in HSE06, on the same lattice. The perfect cell's atoms hardly moved. The valence-band top and the gap of 2.50 eV are HSE06's by our DFT code for the crystal's own cell, whose atoms were relaxed likewise, but on a k-mesh and with its symmetry kept. That hardly changed the gap.", "At each structure's end our DFT code searched for a lower electronic state, with the net spin free. The atoms were held in that search, so it can miss a state that is lower only once they have moved. At a charge of +3 it found a state 0.45 eV lower, with a net moment of 2.0 μB, which isn't counted, since a carrier is in a band or a wide orbital there, which gains too much by exchange with itself in so small a cell.", "With r²SCAN, VASP also relaxed the states that are stable or nearly so in a larger supercell, of 128 atoms whose images lie 16.1 Å apart, and corrected them likewise. That changed their energies by −0.10 eV at +1, +0.01 eV at 0 and +0.06 eV at −1. HSE06 wasn't run in that cell, and its energies at those charges are given the same changes. Any other charge takes the change of the nearest one that was repeated.", "The defect is neutral at every Fermi level, with no level found in the gap. No positive state was found to be stable in the gap. No negative state was found to be stable in the gap (though the crossing (0/−1) lies only 0.08 eV inside the conduction band).", "Counting from the valence-band top, the study from r²SCAN's energies, in the same gap, has (0/−1) at 2.30 eV.", "At a charge of 0, with three unpaired electrons and 88% of the atoms' spin on one Co, it has 4 Se at 2.46 Å, where Zn had 4 Se at 2.47 Å.", "In HSE06 some of the charge is in a band at a charge of +1 and −3, so those are left out.", "The defect's own relaxation in HSE06 gained 0.05 eV at +3, 0.01 eV at 0 and 0.01 eV at −1.", "Where Co has a partly filled d or f shell, its levels are less sure, since its starting structures and spins come from semilocal functionals, and a hybrid too can misplace such a shell.", "HSE06 often makes so wide a gap too narrow, by a few tenths of an eV or, in the widest, by over 2 eV, so levels may lie further from one edge or both than is given, and one just inside the true gap may be missed."], "on DD-RSH-CAM": ["Our DFT code then relaxed the perfect cell and six of the defect's structures in DD-RSH-CAM, on the same lattice. The perfect cell's atoms moved by up to 0.01 Å, which gained 0.02 eV, and the defect's structures were given the same moves beforehand. The valence-band top and the gap of 3.20 eV are DD-RSH-CAM's by our DFT code for the crystal's own cell, whose atoms were relaxed likewise, but on a k-mesh and with its symmetry kept. That hardly changed the gap. DD-RSH-CAM's share of exact exchange falls from 100% at short range to 16% at long range, which is the inverse of the crystal's electronic permittivity, and is half way between at 0.4 Å.", "At each structure's end our DFT code searched for a lower electronic state, with the net spin free. The atoms were held in that search, so it can miss a state that is lower only once they have moved. For the states that count it found none more than 0.03 eV lower.", "With r²SCAN, VASP also relaxed the states that are stable or nearly so in a larger supercell, of 128 atoms whose images lie 16.1 Å apart, and corrected them likewise. That changed their energies by −0.10 eV at +1, +0.01 eV at 0 and +0.06 eV at −1. DD-RSH-CAM wasn't run in that cell, and its energies at those charges are given the same changes. Any other charge takes the change of the nearest one that was repeated.", "The defect is neutral at every Fermi level, with no level found in the gap. No positive state was found to be stable in the gap. No negative state was found to be stable in the gap.", "Counting from the valence-band top, the study from r²SCAN's energies, in HSE06's gap of 2.5 eV, has (0/−1) at 2.30 eV. That puts (0/−1) 0.20 eV below HSE06's conduction-band bottom.", "At a charge of 0, with three unpaired electrons and 94% of the atoms' spin on one Co, it has 4 Se at 2.48 Å, where Zn had 4 Se at 2.47 Å.", "In DD-RSH-CAM some of the charge is in a band at a charge of +3, +1 and −3, so those are left out.", "The defect's own relaxation in DD-RSH-CAM gained 0.04 eV at 0 and 0.03 eV at −1.", "Where Co has a partly filled d or f shell, its levels are less sure, since its starting structures and spins come from semilocal functionals, and a hybrid too can misplace such a shell.", "These further numbers aren't settled. A state at a charge of +1 isn't counted, since some of the charge is in a band. If it is counted, then by DD-RSH-CAM's own states, at +3, +1, 0, −1 and −3, (+1/0) lies 0.12 eV above the valence-band top. The energy of so spread a hole depends on the cell. At its one k-point, the perfect crystal's highest filled level lies 0.13 eV below the valence-band top, and the hole gains up to 0.26 eV by exchange with itself."]}, "run_times": ["HSE06 single point, with a search for lower states, in our DFT code (64 atoms): 665 s on 8 vCPUs (Intel Xeon).", "HSE06 relaxation, with a search for lower states, in our DFT code, 7 runs (64 atoms): 282 to 5,415 s each on 8 vCPUs (AMD EPYC, Intel Xeon).", "HSE06 band edges of the host in our DFT code, 2 runs (16 atoms): 51 to 56 s each on 16 vCPUs (AMD EPYC, Intel Xeon).", "HSE06 relaxation of the host's own cell in our DFT code (16 atoms): 105 s on 8 vCPUs (Intel Xeon).", "DD-RSH-CAM single point, with a search for lower states, in our DFT code (64 atoms): 967 s on 8 vCPUs (Intel Xeon).", "DD-RSH-CAM relaxation, with a search for lower states, in our DFT code, 7 runs (64 atoms): 1,434 to 21,051 s each on 8 vCPUs (AMD EPYC, Intel Xeon).", "DD-RSH-CAM band edges of the host in our DFT code, 2 runs (16 atoms): 73 to 107 s each on 16 vCPUs (AMD EPYC).", "DD-RSH-CAM relaxation of the host's own cell in our DFT code (16 atoms): 224 s on 8 vCPUs (Intel Xeon).", "HSE06 single point of a reference in our DFT code, 2 runs (2 atoms): 23 to 239 s each on 8 vCPUs (AMD EPYC).", "r²SCAN single point, with a search for lower states, in our DFT code, 3 runs (64 atoms): 212 to 223 s each on 8 vCPUs (Intel Xeon).", "r²SCAN single point of a reference in our DFT code, 2 runs (2 atoms): 8 to 28 s each on 8 vCPUs (AMD EPYC)."]}